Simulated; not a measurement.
{"formula": "CsAcSe2", "space_group": "R-3m", "property": "relaxed structure and formation energy", "method": {"name": "r²SCAN+rVV10", "program": "dft", "known_error": "On compounds with a large volume per atom in our tests, it missed measured formation enthalpies by 0.06 eV per atom and volumes by 1.7% on average."}, "notes": ["A learned potential took the relaxation's first steps, and DFT finished it. No distortion of lower symmetry was looked for, except any that an order of spins or orbitals brings, so the crystal may be unstable against one.", "The values with spin–orbit coupling rest on a further run, with no atom moved. All the others leave it out.", "The hull is built from a list of measured and predicted phases of these elements, in the same method. Most of those were relaxed by a learned potential and then loosely by DFT, which in a few left the potential's cell as it was.", "The formation energy is relative to bcc Cs, fcc Ac and trigonal Se.", "Our list of phases has no other structure of this formula, so none was compared.", "Actinium has no stable isotope, so this crystal is radioactive.", "The gap in r²SCAN+rVV10 is typically 20 to 30% too narrow, by our tests.", "With spin–orbit coupling a gap in r²SCAN+rVV10 is usually too narrow, so it needn't be nearer the real one than the gap without."], "structure": {"cell": {"a": 4.597, "c": 25.046}, "sites": [["Cs", "3a", 0, 0, 0], ["Ac", "3b", 0, 0, 0.5], ["Se", "6c", 0, 0, 0.233]], "relaxed_in": "r²SCAN+rVV10", "before_relaxation": {"source": "a calculated one from the Alexandria database", "space_group": "R-3m", "cell": {"a": 4.643, "c": 25.285}, "sites": [["Cs", "3a", 0, 0, 0], ["Ac", "3b", 0, 0, 0.5], ["Se", "6c", 0, 0, 0.232]]}}, "values": {"formation_energy_eV_per_atom": -2.103, "energy_above_hull_meV_per_atom": 0, "cohesive_energy_eV_per_atom": 4.61, "band_gap_eV": 2.7, "gap_is_direct": false, "least_direct_gap_eV": 2.86, "density_g_per_cm3": 5.63, "volume_Å3_per_atom": 38.19, "magnetic_order": "none", "formation_energy_with_spin_orbit_eV_per_atom": -2.101, "band_gap_with_spin_orbit_eV": 2.54, "least_direct_gap_with_spin_orbit_eV": 2.65, "dimensions_of_bonding": 3, "is_polar": false, "nearest_neighbours_Å": {"Ac–Se": 3.13, "Cs–Se": 3.66}, "neighbours": {"Cs": "6 Se at 3.66 Å [CsSe₆ octahedron, angles 78 to 102°]", "Ac": "6 Se at 3.13 Å [AcSe₆ octahedron, angles 86 to 94°]", "Se": "3 Ac at 3.13 Å and 3 Cs at 3.66 Å"}, "lowest_mixture_of_other_formulas": [{"formula": "CsAc5Se8", "space_group": "I-4", "share_of_atoms": 0.7, "formation_energy_eV_per_atom": -2.296, "structure_is_by_analogy": true}, {"formula": "Cs2Se", "space_group": "Pnma", "share_of_atoms": 0.3, "formation_energy_eV_per_atom": -1.319, "structure_is_from": "the Materials Project"}], "energy_above_that_mixture_meV_per_atom": -100}, "notes_on_the_results": {"notes": ["Through its 6 Se, Ac shares edges with 6 Ac. That count leaves out Cs.", "The relaxed crystal is itself among the listed phases, one from Alexandria.", "No moments survive from a start with parallel spins.", "The band gap is indirect, from Γ to the zone-boundary point k = (0, 0.5, 1). The least direct gap lies at the zone-boundary point k = (0, 0.5, 1). Here k is in the reciprocal axes of the conventional cell."]}, "run_times": {"relaxation_and_ground_state": ["The learned potential PET-MAD, first guess at the structure, which DFT may not use (4 atoms): 13 s on 4 vCPUs (AMD EPYC).", "r²SCAN+rVV10 single point, 2 runs (4 atoms): 13 s (49 k-points) and 27 s (64 k-points, spin-polarised) on 4 vCPUs.", "r²SCAN+rVV10 relaxation, 2 runs (4 atoms): 22 s (256 k-points, 3 steps) and 38 s (64 k-points, 7 steps) on 4 vCPUs (AMD EPYC).", "r²SCAN+rVV10 single point with band energies, 2 runs (4 atoms, 64 k-points): 11 s (bands at 32 k-points) and 12 s (bands at 48 k-points) on 4 vCPUs (AMD EPYC).", "r²SCAN+rVV10+SOC single point with band energies (4 atoms, 49 k-points, bands at 10 k-points): 36 s on 4 vCPUs (AMD EPYC).", "r²SCAN+rVV10+SOC single point with band energies (4 atoms, 49 k-points, with a search for the band edges over many further k-points): 40 s on 16 vCPUs (Intel Xeon).", "Together these used 22 vCPU-minutes."]}}